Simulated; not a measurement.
{"formula": "AgGaSeS", "space_group": "Cc", "property": "electronic permittivity and Born charges", "method": {"name": "HSE06 perturbation theory, with the ions held, on the structure from r²SCAN", "program": "dft", "known_error": "In our tests of HSE06 on 19 crystals without moments, the electronic permittivity was typically 2% from the measured one, and at worst 35% too low."}, "notes": ["Those differ slightly, which adds to the error of any difference between the runs, and can by itself fail a check.", "The indices and the reflectance, at normal incidence, hold well below the gap and above the vibrations, and the polarisability is by Clausius and Mossotti's relation. A single permittivity is a mean over directions, and the single index and the reflectance follow from the mean electronic permittivity. The principal indices are listed lowest first, and the birefringence is their spread.", "Tensors have x along a and y in the plane of a and b, and a Born tensor is that of the atom at its site's listed position, with a row for each direction of the field.", "The structure's stability wasn't tested in HSE06.", "The remaining notes are on the crystal's structure and ground state.", "r²SCAN puts Cu's and Ag's filled d levels too high, so such a compound's gap is typically 0.6 to 1.1 eV too narrow, and can close."], "caution": "Some of these results are doubtful; see the notes after them.", "values": {"electronic_permittivity": 6.35, "refractive_index": 2.52, "principal_refractive_indices": [2.474, 2.535, 2.548], "birefringence": 0.074, "reflectance_below_the_gap": 0.186, "electronic_polarisability_Å3_per_formula_unit": 14.1, "electronic_permittivity_tensor": [[6.42, 0, 0.14], [0, 6.43, 0], [0.14, 0, 6.19]], "born_charges_e": [{"site": "Ag", "mean": 1.13, "tensor": [[1.24, 0.03, -0.01], [-0.05, 1.22, -0.05], [-0.01, -0.02, 0.94]]}, {"site": "Ga", "mean": 2.76, "tensor": [[2.7, -0.29, 0.04], [0.29, 2.72, 0.03], [0.04, -0.08, 2.86]]}, {"site": "Se", "mean": -1.8, "tensor": [[-1.84, 0.23, -0.53], [0.18, -1.84, 0.45], [-0.46, 0.35, -1.71]]}, {"site": "S", "mean": -2.09, "tensor": [[-2.09, -0.2, 0.5], [-0.27, -2.1, 0.58], [0.43, 0.55, -2.09]]}]}, "structure": {"cell": {"a": 8.315, "b": 8.338, "c": 6.71, "beta": 127.41}, "sites": [["Ag", "4a", 0, 0.1449, 0], ["Ga", "4a", 0.0147, 0.3787, 0.5024], ["Se", "4a", 0.1504, 0.1361, 0.746], ["S", "4a", 0.1206, 0.3995, 0.2571]], "relaxed_in": "r²SCAN", "starting_structure": "a calculated one from the Materials Project"}, "ground_state": {"method": "r²SCAN", "program": "dft", "energy_above_hull_meV_per_atom": 3, "magnetic_order": "none"}, "notes_on_the_results": {"notes": ["The field's k-mesh was a little too coarse. So HSE06's response is corrected by two thirds of the change that r²SCAN shows from that mesh to a converged one, since HSE06's electronic permittivity changed by about that share in our tests. Uncorrected, the mean electronic permittivity is 6.15.", "Where the gap without exact exchange is narrow or closed, as it is here, HSE06's electronic permittivity can be far off."]}, "run_times": {"this_property": ["HSE06 single point (8 atoms, 48 k-points): 24 s on 16 vCPUs (AMD EPYC).", "HSE06 DFPT permittivity and Born charges with their ground state (8 atoms, 48 k-points): 15 min on 16 vCPUs (AMD EPYC).", "r²SCAN DFPT permittivity and Born charges with their ground state (8 atoms, 48 k-points): 75 s on 16 vCPUs (AMD EPYC).", "r²SCAN DFPT permittivity and Born charges with their ground state (8 atoms, 120 k-points, 420-point k-mesh for the density and further k-points of its own for the field's response): 4.8 min on 4 vCPUs (AMD EPYC).", "Together these used 4.9 vCPU-hours."]}}